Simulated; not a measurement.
{"step": "Ru(EtCp)(dmpd)* → Ru(dmpd)* + (EtCp)*", "covered_by": "O*, 12 in the cell, or 7.5 a nm²", "abbreviations": {"dmpd": "2,4-dimethylpentadienyl, C7H11", "EtCp": "ethylcyclopentadienyl, C7H9"}, "face": "Ru(0001)", "about": "Part of a network of reactions for the thermal atomic layer deposition of Ru on itself. The slab was cut from the crystal at rev-vdW-DF2's lattice (a = 2.711, c = 4.276 Å), and is 6.4 Å thick, with its lowest 50% of atoms held. In rev-vdW-DF2's tests of this slab with Cl, CO and an adatom, a finer k-mesh than the energies' moved an energy of adsorption by up to 0.01 eV (0.5%), a wider cell (where the site was the same) by 0.01 eV (0.6%), and more held layers by 0.07 eV (3.3%), where the percentages are of those energies' mean size.", "method": "Plane-wave PAW DFT in our DFT code. rev-vdW-DF2 made the structures and vibrations, from starts that learned potentials proposed, and r²SCAN+rVV10, optB88-vdW and RPBE are single points on those structures. optB88-vdW is close kin to rev-vdW-DF2, so their agreement shows little. RPBE has no dispersion, so it binds large fragments too weakly, to the slab and to each other. A star marks what is adsorbed. Energies are electronic, with no zero-point energy unless they say so. PET-MAD ran with D3 dispersion. The slab is Ru100, with its lowest 50 atoms held, in a cell of 1.59 nm² by 27.5 Å, with a dipole correction. Its k-mesh is 2×2 shifted for structures and 3×3 shifted for energies, which are extrapolated from a Gaussian smearing of 0.2 eV. Each energy had a search for lower electronic states. rev-vdW-DF2's also tested for a magnet, and the other methods have spin only where it found one. In a bond or a structure the slab's atoms are marked (s) and the layer's (l), and z is from the slab's highest atom under the layer alone. Atoms count as bonded within 1.22 times the sum of their covalent radii plus 0.1 Å, and hollows of different stacking aren't told apart. Wavenumbers are with the slab held still, so by the reduced mass the stretch of a bond to one of its atoms is too low, by up to about half where that atom is much the lighter. The layer is held still too, so the stretch of a heavy atom's bond to one of its light atoms can be several times too low. The layer's copies are spectators, and whatever the equation names is added to them. Every structure has that same count, which stay whole on the slab but are arranged anew, and its energy is taken against the layer alone, as its own search arranged it, which needn't be the lowest way. What is added can squeeze the spectators into the rest of a small cell, which can cost more than on a wide face at this coverage. Only a metal atom that is added, bare or in a complex, may bond to spectators, and not if one of its ligands is their like. Any other bond to one counts as another species, and so as another step. Whether such a layer would form, or last at a process's temperature, isn't tested here. Each reactant and product is at its lowest found, in a cell of its own with the whole layer. But Ru(EtCp)(dmpd)* was sought by landing the free molecule, so a lower form may lie behind a barrier. A path may pass through such a form, and the values still count from the given one.", "the_layer_alone_in_rev-vdW-DF2": {"copies_by_their_bonds": {"O to 3 Ru": 12}}, "search": "The learned potential PET-MAD began 32 scans, tried tops in 128 further arrangements of the spectators, and refined the lowest. DFT tried 4 of its lowest paths, and a lower one may exist. Moves between sites, of the spectators too, are taken to be faster than the step.", "known_errors": ["Against 15 barriers of small molecules on Ru, Rh, Ir and NiAl, derived from measurements (three are those of functionals that match molecular beams, one of them RPBE), the mean absolute error was 0.41 eV (46% of the mean size) in rev-vdW-DF2, 0.50 (55%) in r²SCAN+rVV10, 0.35 (39%) in optB88-vdW and 0.16 (18%) in RPBE. On average rev-vdW-DF2 put the 7 from the gas 0.56 eV (77%) too low, the 5 splittings on the surface 0.29 eV (31%) too low and the 3 recombinations 0.28 eV (22%) too high. In rev-vdW-DF2, 29 differences between them of over 0.2 eV (0.87 on average) were 58% off, and 86% had the right sign. So rev-vdW-DF2 missed our pass mark (0.2 eV and 25%, with differences under 50% off and 85% right in sign). RPBE met it. Trends between faces are barely tested. No measured case had a halogen, a precursor or a large ligand, or was on Mo or a silicide.", "In all 26 whole reactions that were checked against tabulated enthalpies (of metal halides, carbonyls and RuO₄), all four methods put the way from the gaseous precursor to the film too far uphill, by a mean 1.6 to 1.9 eV a molecule (47% to 57% of the mean size). Their spread doesn't show this error, and how it's shared among the steps is unknown.", "That check is of clean faces. Among spectators only two values were checked, water's binding among O on Ru and CO's barrier to burning among O on Rh (with 0.44 of a layer, against the measured 0.5), and the mean absolute error was 0.18 eV (20% of the mean size) in rev-vdW-DF2, 0.33 (37%) in r²SCAN+rVV10, 0.18 (21%) in optB88-vdW and 0.27 (30%) in RPBE. These are too few for a pass.", "A lower arrangement may exist. A fragment that is no step's reactant has seldom had such a start.", "Of 161 random states and tops on covered faces, a search twice as long from another seed found one lower by over 0.1 eV for 29 (18%), by 1.12 eV at most, and only a higher one for 25. It found one for 1 of the 2 that had none.", "In 14 random cases with no spin in the narrower cells, VASP's r²SCAN+rVV10 gave the saddles' heights over their two ends within 0.008 eV of this program's on average (1.0% of their mean size), and 0.04 eV at worst."], "outcome": "The top is a saddle that was converged on DFT's forces, with a negative curvature along its mode. DFT relaxations from its two sides gave the structures before and after it. Those could stop at 0.05 eV/Å, so either may be a shelf and no true minimum. It's the highest point of a path of several stages, not all of which DFT followed. The reactants are still whole on both sides of this saddle, so it only changes how they're bound. ", "top_above_the_reactants_eV": {"covered": {"rev-vdW-DF2": 1.53, "r²SCAN+rVV10": 1.57, "optB88-vdW": 1.45, "RPBE": 1.59, "range": "0.14 eV, 9% of their mean size (0.12 eV without RPBE)"}, "clean": {"r²SCAN+rVV10": 0.99, "optB88-vdW": 0.98, "RPBE": 1.17}}, "top_above_the_free_molecule_eV": {"covered": {"rev-vdW-DF2": 0.06, "r²SCAN+rVV10": -0.21, "optB88-vdW": -0.26, "RPBE": 2.05, "range": "2.31 eV, 358% of their mean size (0.32 eV without RPBE)", "signs": "differ"}, "clean": {"r²SCAN+rVV10": -0.94, "optB88-vdW": -0.52, "RPBE": 1.8}}, "rise_of_the_top_from_the_clean_face_eV": {"r²SCAN+rVV10": 0.73, "optB88-vdW": 0.26, "RPBE": 0.25, "signs": "agree"}, "rates": {"about": "By transition-state theory, at kT/h over the highest in free energy of the top and the two sides, with no tunnelling, diffusion or count of equivalent paths. Where two fragments meet, a constant is per site, and is to be multiplied by both coverages. The adsorbate's atoms vibrate harmonically on a rigid slab, with imaginary modes and those under 50 cm⁻¹ raised to that, which understates the entropy of what is loosely bound. They leave out the layer's own vibrations and the entropy of its arrangements. The products apart have no energy here, so no rise to them is counted.", "°C": [200, 300, 400], "forward": {"rev-vdW-DF2_zero_point_change_to_the_top_eV": -0.07, "rev-vdW-DF2_prefactor_over_the_top_at_300_°C_per_s": "9.2e+12", "log10_rate_constant_per_s": {"rev-vdW-DF2": [-2.6, 0.1, 2.1], "r²SCAN+rVV10": [-3.1, -0.2, 1.8], "optB88-vdW": [-1.8, 0.8, 2.7], "RPBE": [-3.3, -0.4, 1.6], "range": [1.5, 1.2, 1.1], "range_without_RPBE": [1.3, 1.0, 0.9]}}, "from_the_gas": {"about": "Of an ideal gas that is trapped at every collision, and then either leaves or takes this step, on 15 sites a nm². It assumes a free way to where the path begins, which may be a ready hole in the layer, so the real chance may be orders of magnitude lower.", "collisions_per_site_and_s_at_10_Pa": [4700.0, 4300.0, 4000.0], "log10_chance_per_collision_if_the_way_in_is_free": {"rev-vdW-DF2": [-5.9, -5.7, -5.6], "r²SCAN+rVV10": [-3.1, -3.4, -3.6], "optB88-vdW": [-2.5, -2.9, -3.2], "RPBE": [-27.1, -23.2, -20.5], "range": [24.6, 20.3, 17.3], "range_without_RPBE": [3.4, 2.8, 2.4]}}}, "in_rev-vdW-DF2": {"apart": {"Ru(EtCp)(dmpd)*": "C to 1 Ru"}, "along_the_path": {"before": {"eV_against_the_top_on_the_structures_mesh": -1.34, "parting_Ru1–C30_Å": 2.17, "bonded": "C to 1 Ru"}, "top": {"eV_against_the_top_on_the_structures_mesh": 0.0, "parting_Ru1–C30_Å": 2.08, "bonded": "C to 1 Ru"}, "after": {"eV_against_the_top_on_the_structures_mesh": -0.47, "parting_Ru1–C30_Å": 2.2, "bonded": "C to 1 Ru; Ru to a spectator's O"}}, "at_the_top": {"bonds_to_the_slab_Å": {"C28–Ru(s)": [2.28]}, "own_bonds_Å": {"Ru1–C2": 2.07, "Ru1–C5": 2.15, "C2–C5": 1.45, "C5–C6": 1.5, "Ru1–C10": 2.21, "C5–C10": 1.42, "Ru1–C12": 2.14, "C10–C12": 1.44, "Ru1–C13": 2.09, "C12–C13": 1.44, "C12–C16": 1.5, "C20–C24": 1.52, "C24–C27": 1.49, "C27–C28": 1.49, "Ru1–C30": 2.08, "C28–C30": 1.49, "Ru1–C32": 2.38, "C30–C32": 1.41, "C27–C34": 1.38, "C32–C34": 1.45}, "bader_charge_e": 0.52, "bader_charges_e": {"Ru1": 0.74, "C2": -0.09, "C5": -0.06, "C6": 0.03, "C10": -0.1, "C12": -0.06, "C13": -0.1, "C16": 0.03, "C20": 0.03, "C24": 0.05, "C27": -0.01, "C28": -0.23, "C30": -0.21, "C32": -0.08, "C34": -0.03}, "work_function_eV": {"the_layer_alone": 6.06, "with_it": 4.43}, "wavenumbers_cm-1": "46i 32 37 50 57 68 79 87 101 129 148 150 165 181 188 201 228 238 247 307 331 356 390 413 416 426 467 485 527 535 551 590 614 630 689 723 755 783 791 814 818 840 852 860 894 906 947 960 968 978 982 992 1000 1004 1007 1016 1039 1047 1050 1055 1104 1180 1191 1220 1233 1268 1301 1333 1341 1350 1360 1361 1366 1372 1383 1414 1423 1426 1433 1446 1448 1451 1469 1473 1511 2716 2834 2886 2929 2938 2939 2939 2989 2990 2993 3000 3001 3014 3037 3039 3053 3061 3072 3121 3134", "to_the_nearest_spectators_Å": ["H29–O(l) 2.46", "H9–O(l) 2.51", "H25–O(l) 2.57"], "structure_Å": "Ru1 0.00 0.00 3.88; C2 -0.35 -1.20 5.53; H3 -0.17 -0.71 6.49; H4 0.11 -2.20 5.47; C5 -1.61 -1.06 4.84; C6 -2.32 -2.27 4.29; H7 -2.91 -2.74 5.09; H8 -1.61 -3.02 3.92; H9 -3.00 -2.01 3.46; C10 -2.10 0.23 4.51; H11 -2.96 0.26 3.83; C12 -1.37 1.46 4.62; C13 -0.10 1.53 5.30; H14 0.04 1.15 6.31; H15 0.48 2.43 5.09; C16 -1.89 2.66 3.88; H17 -2.36 3.35 4.61; H18 -2.64 2.40 3.12; H19 -1.07 3.22 3.39; C20 2.63 -4.56 4.20; H21 2.46 -4.27 5.25; H22 2.44 -5.64 4.12; H23 3.69 -4.38 3.96; C24 1.73 -3.80 3.23; H25 1.88 -4.20 2.21; H26 0.66 -4.03 3.43; C27 1.91 -2.33 3.20; C28 1.30 -1.42 2.19; H29 0.19 -1.58 2.05; C30 1.68 -0.05 2.64; H31 1.54 0.89 2.08; C32 2.37 -0.15 3.86; H33 2.89 0.67 4.36; C34 2.56 -1.56 4.14; H35 3.10 -1.95 5.01; Ru(s) 1.49 -1.71 -0.06; O(l) -1.24 -3.37 1.15; O(l) -2.63 -1.06 1.16; O(l) 0.09 -5.71 1.15"}}, "notes": ["On the clean face, the saddle's mode hardly changes the reacting Ru–C distance, so it's mainly another motion, such as a turn, a slide or an approach to the slab.", "The two faces' tops are bound in unlike ways, so their difference includes a change of path.", "In RPBE the reactant lies above the free molecule at this structure, so barriers and rates from that state mean little there."], "doubts": ["The barrier to getting through the layer from the gas has no estimate here, and may be what limits this step."], "run_times": ["a search for a fragment's layers with the learned potential PET-MAD (137 atoms): 3,325 s on 16 vCPUs (AMD EPYC).", "anneals by molecular dynamics, and relaxations with a learned potential, and not DFT (112 atoms): 113 s on one shared H100.", "relaxations with a learned potential, and not DFT (112 atoms): 1 s on one shared H100.", "rev-vdW-DF2 relaxation of a slab in our DFT code, 4 runs (112 atoms): 83 to 99 s each on 16 vCPUs (AMD EPYC).", "rev-vdW-DF2 single point on a slab in our DFT code, with a search for lower electronic states, 4 runs (112 to 147 atoms): 66 to 1,625 s each on 16 vCPUs (AMD EPYC).", "a search for a fragment's poses with the learned potential PET-MAD (135 atoms): 786 s on 16 vCPUs (AMD EPYC).", "a search for a step's saddles with the learned potential PET-MAD, 2 runs (135 to 147 atoms): 3,737 to 5,912 s each on 16 vCPUs (AMD EPYC).", "a search for a fragment's poses among spectators with the learned potential PET-MAD (147 atoms): 390 s on 16 vCPUs (AMD EPYC).", "rev-vdW-DF2 search for a saddle and its ends in our DFT code, with the learned potential PET-MAD choosing the steps (147 atoms): 26,457 s on 16 vCPUs (AMD EPYC).", "r²SCAN+rVV10 single point on a slab in our DFT code, with a search for lower electronic states, 2 runs (112 to 147 atoms): 411 to 662 s each on 16 vCPUs (AMD EPYC).", "optB88-vdW single point on a slab in our DFT code, with a search for lower electronic states, 2 runs (112 to 147 atoms): 93 to 211 s each on 16 vCPUs (AMD EPYC).", "RPBE single point on a slab in our DFT code, with a search for lower electronic states, 2 runs (112 to 147 atoms): 111 to 201 s each on 16 vCPUs (AMD EPYC).", "rev-vdW-DF2 force constants of an adsorbate by finite differences in our DFT code, 6 runs (147 atoms): 1,944 to 2,277 s each on 16 vCPUs (AMD EPYC)."]}